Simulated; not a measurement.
{"formula": "ZrSnSe4", "space_group": "Imm2", "property": "infrared spectrum", "method": {"name": "r²SCAN+rVV10, from the harmonic vibrations at Γ and the Born charges, with the response to a field in r²SCAN", "program": "dft", "known_error": "In our tests of r²SCAN on 200 measured infrared and Raman lines of 41 crystals, half of the frequencies were within 1.6% and nine in ten within 7%, soft ones worst, but no intensity was compared with a measurement."}, "notes": ["Only a few kinds of bond are examined in naming a mode's motion, so it may also stretch others.", "The lines are at their harmonic, transverse frequencies. Stability away from Γ wasn't calculated. Intensities are areas, averaged over directions and for a mole of the formula as it's written. A relative one has the largest as 100, and is null where symmetry forbids the line. Brackets give the direction of the field that is absorbed. Only the main shares of the kinetic energy are given.", "The values leave out spin–orbit coupling."], "caution": "The crystal's structure or ground state is in some doubt; see the notes after the results.", "structure": {"cell": {"a": 3.801, "b": 5.611, "c": 14.906}, "sites": [["Zr", "2a", 0, 0, 0], ["Sn", "2a", 0, 0, 0.317], ["Se", "2b", 0, 0.5, 0.3698], ["Se", "2b", 0, 0.5, 0.946], ["Se", "4d", 0, 0.2901, 0.6108]], "relaxed_in": "r²SCAN+rVV10", "starting_structure": "a calculated one, made by putting other elements into a structure from the Materials Project or the Crystallography Open Database and relaxing it with the learned potential PET-OMat"}, "values": {"infrared_active_lines": 14, "strongest_line_cm-1": 174, "its_intensity_km_per_mol": 577, "total_intensity_km_per_mol": 1339, "highest_polar_longitudinal_frequency_cm-1": 298, "lines": [{"frequency_cm-1": 47, "symmetry": "B2 (∥ b)", "relative_intensity": 12, "raman_active": true, "kinetic_energy": "Sn 69%, Se 21%"}, {"frequency_cm-1": 61, "symmetry": "A2", "relative_intensity": null, "raman_active": true, "kinetic_energy": "Se 100%", "motion": "turns Se₂ groups"}, {"frequency_cm-1": 64, "symmetry": "B1 (∥ a)", "relative_intensity": 3, "raman_active": true, "kinetic_energy": "Sn 49%, Se 44%"}, {"frequency_cm-1": 66, "symmetry": "B2 (∥ b)", "relative_intensity": 0, "raman_active": true, "kinetic_energy": "Se 92%", "motion": "turns Se₂ groups"}, {"frequency_cm-1": 102, "symmetry": "A1 (∥ c)", "relative_intensity": 4, "raman_active": true, "kinetic_energy": "Se 49%, Sn 45%"}, {"frequency_cm-1": 113, "symmetry": "B2 (∥ b)", "relative_intensity": 44, "raman_active": true, "kinetic_energy": "Se 91%", "motion": "stretches Sn–Se and Zr–Se"}, {"frequency_cm-1": 117, "symmetry": "B1 (∥ a)", "relative_intensity": 3, "raman_active": true, "kinetic_energy": "Se 100%"}, {"frequency_cm-1": 159, "symmetry": "A1 (∥ c)", "relative_intensity": 0, "raman_active": true, "kinetic_energy": "Se 93%"}, {"frequency_cm-1": 162, "symmetry": "B1 (∥ a)", "relative_intensity": 7, "raman_active": true, "kinetic_energy": "Se 56%, Zr 24%, Sn 20%", "motion": "stretches Zr–Se and Sn–Se"}, {"frequency_cm-1": 174, "symmetry": "B2 (∥ b)", "relative_intensity": 7, "raman_active": true, "kinetic_energy": "Se 95%", "motion": "stretches Sn–Se"}, {"frequency_cm-1": 174, "symmetry": "B1 (∥ a)", "relative_intensity": 100, "raman_active": true, "kinetic_energy": "Zr 52%, Se 40%", "motion": "stretches Zr–Se"}, {"frequency_cm-1": 195, "symmetry": "B2 (∥ b)", "relative_intensity": 21, "raman_active": true, "kinetic_energy": "Zr 58%, Se 42%", "motion": "stretches Zr–Se"}, {"frequency_cm-1": 206, "symmetry": "A1 (∥ c)", "relative_intensity": 4, "raman_active": true, "kinetic_energy": "Se 64%, Sn 29%", "motion": "stretches Sn–Se"}, {"frequency_cm-1": 229, "symmetry": "A1 (∥ c)", "relative_intensity": 13, "raman_active": true, "kinetic_energy": "Zr 53%, Se 45%", "motion": "stretches Zr–Se"}, {"frequency_cm-1": 292, "symmetry": "A1 (∥ c)", "relative_intensity": 13, "raman_active": true, "kinetic_energy": "Se 89%", "motion": "stretches Se–Se"}]}, "ground_state": {"method": "r²SCAN+rVV10", "program": "dft", "energy_above_hull_meV_per_atom": 58, "magnetic_order": "none"}, "notes_on_the_results": {"notes": ["By symmetry, the optical modes are A2, seen in Raman spectra alone; and 5A1 + 4B1 + 5B2, seen in both Raman and infrared spectra.", "The Born charges, as means over directions and each element's atoms, are 3.61 for Zr, 3.04 for Sn and −1.66 for Se. A line's dipole needn't follow from the mean Born charges, since their principal values run from 2.08 to 5.91 for Zr, from 2.46 to 4.18 for Sn and from −3.53 to 0.08 for Se.", "The remaining notes are on the crystal's structure and ground state.", "In r²SCAN+rVV10, a gap as narrow as this crystal's is often half the real one, or less."]}, "run_times": {"this_property": ["r²SCAN+rVV10 finite-difference Γ-point phonons with their ground state (6 atoms, 200 k-points): 3.1 min on 4 vCPUs (Intel Xeon 6975P-C).", "r²SCAN DFPT permittivity and Born charges with their ground state (6 atoms, 200 k-points, 1,350-point k-mesh for the density and further k-points of its own for the field's response): 81 s on 16 vCPUs (AMD EPYC).", "Together these used 34 vCPU-minutes."]}}